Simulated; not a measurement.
{"material": "amorphous Si₃N₄", "defect": "Rh in place of Si", "method": "These results are calculated by density functional theory, in the hybrid HSE06 unless a key names another functional. The film is modelled by 6 periodic cells, with no surface, which were chosen from 32 for a low energy, a wide gap and few dangling bonds. First learned NEP potentials quenched them from the melt at about 20 K/ps and a chosen density, with springs against gas molecules, and the learned PET-MAD-S 1.6 annealed those. r²SCAN then aged each by keeping whichever of over 100 local disturbances lowered it, and r²SCAN+rVV10 relaxed it to zero stress. Plain r²SCAN then relaxed its atoms once more. Each site is a random Si atom of a cell. The film only relaxes about the defect, and isn't melted or annealed with it, so an impurity that was there during growth may be bonded otherwise. Our plane-wave PAW DFT code relaxed each charge at fixed volume and spin, first in r²SCAN (500 eV) from distorted starts and from the neighbouring charges' structures, and then in HSE06 (450 eV) from the best of those, at Γ. Spin–orbit coupling and zero-point motion are left out. Charged cells have Kumagai and Oba's correction, and vertical levels that of Gake et al., both in our own code, with the film's dielectric constants from perturbation theory in r²SCAN, at Γ in one to three of its cells.", "known_error": "In our tests, mostly on vacancies, H and main-group guests in oxides and nitrides, a site's thermodynamic level in HSE06 moved by 0.05 eV in VASP at the same structures (root mean square), by 0.2 in a cell four times as large, and by 0.2 with 60% more starts, which moved a mean of six sites by 0.1. Most hardly moved, and a few by 1 eV or more. Those starts moved HSE06's vertical levels by 0.4 eV, and formation energies in both HSE06 and r²SCAN by 0.2, apart from two sites in Si₃N₄. Where we compared them, HSE06's gaps of such cells lay from about 1.5 eV under measured ones (SiO₂ and AlN) to about 1 over (Nb₂O₅), so whether a level near an edge is in a real film's gap isn't settled.", "check_against_measurements": "We found no measured level of an identified defect in an amorphous nitride. In HSE06, eleven vertical levels in amorphous oxides were 0.9 eV from measured absorption, photoemission and detrapping energies (root mean square), which misses our bar of 0.6, though an absorption also has the attraction that these leave out. The error in a change was 1.2 eV, against 2.1 for predicting none. HSE06's thermodynamic levels in two silicate glasses failed against redox potentials in melts: under 80% of pairs were in order, and changes were worse than predicting none. A melt compensates each charge and these cells don't, and the errors follow the defect's charge, by about 1 eV for each unit.", "definitions": "A level is the Fermi level at which two relaxed charges are equal in energy, whatever barrier lies between them. A vertical level keeps the atoms of its first charge, and has no attraction between electron and hole. Each method's edges are its own highest filled and lowest empty levels of the same cell with nothing added. They can be tail states, and they and the film's own traps can lie on the miscoordinated atoms that a fast quench leaves. U is the level at which a charge gains an electron less that at which it loses one. It is given only at sites where every carrier is on or beside the defect, and the spin on the Rh changes in both steps with no bond between anions made or broken, so its mean needn't be the difference of the mean levels. A carrier counts as spread if under about half of it lies in a sphere of 15 atoms' volume. So small a cell can't hold a shallow, hydrogen-like state. A state with no unpaired electron is spin-restricted. Each method has its own state of each charge, which is the lowest that it found, except that one with a spread carrier has to be 0.7 eV lower to count, and one with a carrier trapped elsewhere 0.5 eV. Charges that weren't tried can be lower, as the film itself can trap further carriers. A bond is any contact within 0.45 Å of the covalent radii's sum that no third atom bridges at over 80°. Formation energies have the Fermi level at the method's own valence edge, and exchange atoms with fcc Rh and Si. They leave out what the glass itself gained, where undoing the defect shows a gain. If the Rh held all the change, its formal valence would be the charge plus 4. An atom's spin or share is that in its Voronoi cell.", "charges_tried": ["+1", "0", "−1", "−2", "−3"], "site": "3 of 6", "place_angstrom": [5.88, 4.57, 6.0], "bonds_of_the_Si_that_was_there_in_r2scan": "N at 1.65, N at 1.72, N at 1.72, N at 1.87 Å", "the_host_cells_atoms_by_number_of_bonds_in_r2scan": {"N": {"2": 2, "3": 58, "4": 4}, "Si": {"4": 46, "5": 2}}, "structure_before_relaxing_made_from_the_r2scan_host": {"lattice_angstrom": [[10.363, -0.041, -0.136], [-0.044, 10.863, -0.003], [-0.137, -0.004, 10.615]], "positions_angstrom": {"N1": [3.04, 2.51, 8.43], "N2": [-0.09, 9.05, 1.24], "N3": [1.96, 9.87, 6.26], "N4": [-0.07, 11.38, 4.75], "N5": [0.28, 3.41, 8.57], "N6": [6.81, 1.57, 6.49], "N7": [0.49, 6.35, 8.91], "N8": [5.92, 7.85, 3.99], "N9": [4.31, 0.57, 6.84], "N10": [3.05, 3.86, 4.14], "N11": [4.93, 1.54, 4.39], "N12": [10.06, 4.34, 0.41], "N13": [9.51, 6.53, 1.94], "N14": [2.11, 1.58, 4.83], "N15": [7.26, 5.48, 0.38], "N16": [8.99, 7.84, 4.51], "N17": [4.69, 0.67, 9.92], "N18": [4.78, 9.0, 10.05], "N19": [0.64, 0.8, 7.42], "N20": [9.69, 5.72, 6.24], "N21": [2.15, 7.24, 5.91], "N22": [6.83, 2.34, 9.8], "N23": [4.6, 6.34, 0.4], "N24": [0.63, 3.12, 2.92], "N25": [9.13, 1.8, 0.97], "N26": [2.05, 4.66, 6.71], "N27": [8.69, 7.51, 9.84], "N28": [7.23, 5.23, 6.66], "N29": [8.1, 3.93, 2.38], "N30": [4.66, 8.51, 6.81], "N31": [4.69, 3.41, 6.43], "N32": [3.4, 6.92, 8.5], "N33": [0.88, 5.75, 4.14], "N34": [4.54, 5.79, 5.53], "N35": [4.69, 3.61, 0.44], "N36": [1.81, 2.39, 0.62], "N37": [10.05, 8.76, 7.19], "N38": [7.55, 8.2, 1.79], "N39": [2.55, 10.18, 0.77], "N40": [6.65, 3.65, 4.76], "N41": [8.69, -0.62, 2.88], "N42": [6.31, 1.79, 1.8], "N43": [3.6, 1.41, 2.37], "N44": [8.1, 1.71, 3.92], "N45": [7.56, 7.81, 6.54], "N46": [8.73, 0.95, 8.56], "N47": [0.87, 8.62, 3.64], "N48": [9.04, 2.95, 6.47], "N49": [3.75, 7.38, 2.89], "N50": [0.96, 0.48, 2.42], "N51": [7.62, 5.99, 4.08], "N52": [3.59, 9.48, 4.52], "N53": [2.67, 10.45, 8.66], "N54": [5.63, 10.14, 2.57], "N55": [8.56, 5.0, 8.76], "N56": [6.17, 7.05, 8.76], "N57": [2.23, 7.42, 0.35], "N58": [7.39, 10.55, 0.2], "N59": [5.56, 5.2, 2.7], "N60": [2.22, 4.71, 9.71], "N61": [8.18, 10.38, 5.86], "N62": [0.71, 9.08, 9.41], "N63": [2.53, 4.99, 1.76], "N64": [6.62, 9.94, 8.14], "Si65": [9.86, 1.98, 7.73], "Si66": [3.51, 10.14, 10.1], "Si67": [7.54, 6.21, 9.46], "Si68": [3.42, 2.16, 3.93], "Si69": [7.61, 0.29, 7.33], "Si70": [-0.07, 7.1, 3.56], "Si71": [3.61, 1.02, 8.36], "Si72": [1.25, 0.56, 5.87], "Si73": [4.93, 6.43, 3.76], "Si74": [6.28, 8.32, 7.52], "Si75": [5.98, 10.22, 9.72], "Si76": [1.0, 5.84, 5.91], "Si77": [5.22, 0.94, 2.8], "Si78": [3.81, 9.92, 6.21], "Si79": [7.52, 7.58, 3.44], "Si80": [2.05, 8.69, 4.9], "Si81": [8.7, 0.21, 4.36], "Si82": [7.75, 2.52, 5.39], "Si83": [1.98, 3.71, 8.28], "Si84": [2.07, 6.41, 9.5], "Si85": [8.74, 4.54, 7.14], "Si86": [10.15, 4.77, 9.37], "Si87": [2.92, 3.82, 0.46], "Si88": [9.01, 7.86, 0.9], "Si89": [2.27, 0.89, 1.43], "Si90": [0.0, 9.91, 2.71], "Si91": [6.99, 4.6, 3.44], "Si92": [5.61, 5.08, 0.93], "Si93": [0.8, 1.6, 3.7], "Si94": [5.21, 1.77, 6.05], "Si95": [1.71, 4.5, 3.22], "Si96": [7.26, 9.9, 1.81], "Si97": [1.07, 9.98, 7.97], "Si98": [3.63, 7.11, 6.8], "Si99": [0.2, 2.86, 1.2], "Si100": [3.42, 4.32, 5.73], "Si101": [7.94, 2.22, 2.23], "Si102": [5.66, 2.2, 0.15], "Si103": [3.22, 6.58, 1.46], "Si104": [8.75, 5.05, 1.27], "Si105": [8.83, 8.81, 6.04], "Si106": [4.71, 7.31, 9.63], "Si107": [1.38, 8.93, 0.37], "Si108": [10.0, 7.84, 8.69], "Si109": [8.15, 6.4, 5.68], "Si110": [8.03, 1.26, 10.16], "Si111": [4.7, 8.87, 3.36], "Rh112": [5.88, 4.57, 6.0]}}, "gap_in_hse06_ev": 4.19, "gap_in_r2scan_ev": 3.3, "levels": [{"charges": "+1/0", "above_valence_edge_in_hse06_ev": 0.75, "below_conduction_edge_in_hse06_ev": 3.43, "above_valence_edge_in_r2scan_ev": 0.32, "notes_on_hse06": ["Here the spin changes on the atoms beside the Rh, and hardly on the Rh itself."]}, {"charges": "0/−1", "above_valence_edge_in_hse06_ev": 2.07, "below_conduction_edge_in_hse06_ev": 2.12, "above_valence_edge_in_r2scan_ev": 1.47}, {"charges": "−1/−2", "above_valence_edge_in_hse06_ev": 3.1, "below_conduction_edge_in_hse06_ev": 1.08, "above_valence_edge_in_r2scan_ev": 2.36}, {"charges": "−2/−3", "above_valence_edge_in_hse06_ev": 3.69, "below_conduction_edge_in_hse06_ev": 0.49, "above_valence_edge_in_r2scan_ev": 3.1}], "vertical_levels": [{"from_charge": "+1", "to_charge": "0", "above_valence_edge_in_hse06_ev": 1.69, "below_conduction_edge_in_hse06_ev": 2.49}, {"from_charge": "0", "to_charge": "+1", "above_valence_edge_in_hse06_ev": -0.02, "below_conduction_edge_in_hse06_ev": 4.2, "notes_on_hse06": ["Here it lies within the valence band."]}, {"from_charge": "0", "to_charge": "−1", "above_valence_edge_in_hse06_ev": 2.83, "below_conduction_edge_in_hse06_ev": 1.35}, {"from_charge": "−1", "to_charge": "0", "above_valence_edge_in_hse06_ev": 1.25, "below_conduction_edge_in_hse06_ev": 2.93}, {"from_charge": "−1", "to_charge": "−2", "above_valence_edge_in_hse06_ev": 4.2, "below_conduction_edge_in_hse06_ev": -0.02, "notes_on_hse06": ["Here it lies within the conduction band."]}, {"from_charge": "−2", "to_charge": "−1", "above_valence_edge_in_hse06_ev": 2.08, "below_conduction_edge_in_hse06_ev": 2.11}, {"from_charge": "−2", "to_charge": "−3", "above_valence_edge_in_hse06_ev": 5.26, "below_conduction_edge_in_hse06_ev": -1.07, "notes_on_hse06": ["Here it lies within the conduction band."]}, {"from_charge": "−3", "to_charge": "−2", "above_valence_edge_in_hse06_ev": 2.18, "below_conduction_edge_in_hse06_ev": 2.01}], "u_by_charge_in_hse06_ev": {"−1": 1.04, "−2": 0.59}, "states_in_hse06": [{"charge": "+1", "unpaired_electrons": 2, "carriers": "on or beside the defect", "lowest_of_the_charges_tried_at_fermi_levels": "below 0.75 eV", "formation_energy_in_r2scan_ev": 3.66, "correction_included_in_hse06_ev": 0.33, "bonds_of_the_added_Rh": "N at 2.03, N at 2.06, N at 2.30, N at 2.45 Å", "new_bonds_between_anions": ["N28–N40 at 1.44 Å"], "atoms_with_most_spin": [{"atom": "Rh112", "spin": 0.88}, {"atom": "N31", "spin": 0.49, "from_the_added_atom_angstrom": 2.1, "bonds": "Si at 1.74, Si at 1.77, Rh at 2.06 Å"}, {"atom": "N1", "spin": 0.37, "from_the_added_atom_angstrom": 3.6, "bonds": "Si at 1.64, Si at 1.66 Å"}, {"atom": "N34", "spin": 0.11, "from_the_added_atom_angstrom": 2.5, "bonds": "Si at 1.77, Si at 1.82, Si at 1.83, Rh at 2.45 Å"}], "other_minima": [{"uncorrected_energy_over_this_in_hse06_ev": 0.25, "unpaired_electrons": 0}], "unpaired_electrons_tried_in_either_method": [0, 2, 4], "starts": {"HSE06": 6, "r²SCAN": 24}, "largest_force_ev_per_angstrom": 0.021, "relaxed_positions_of_atoms_that_moved_over_0.15_angstrom": {"N1": [3.11, 2.56, 8.22], "N11": [5.0, 1.71, 4.39], "N21": [2.02, 7.33, 5.96], "N28": [7.24, 4.87, 6.24], "N34": [4.32, 5.96, 5.52], "N40": [7.03, 3.96, 5.16], "N56": [6.12, 6.89, 8.66], "Rh112": [5.58, 5.03, 7.41]}}, {"charge": "0", "unpaired_electrons": 1, "carriers": "on or beside the defect", "lowest_of_the_charges_tried_at_fermi_levels": "above 0.75 eV and below 2.07 eV", "formation_energy_in_r2scan_ev": 3.99, "bonds_of_the_added_Rh": "N at 2.03, N at 2.06, N at 2.33, N at 2.46 Å", "new_bonds_between_anions": ["N28–N40 at 1.44 Å"], "atoms_with_most_spin": [{"atom": "Rh112", "spin": 0.83}, {"atom": "N34", "spin": 0.1, "from_the_added_atom_angstrom": 2.5, "bonds": "Si at 1.78, Si at 1.81, Si at 1.82, Rh at 2.46 Å"}], "other_minima": [{"uncorrected_energy_over_this_in_hse06_ev": 0.55, "unpaired_electrons": 3}], "unpaired_electrons_tried_in_either_method": [1, 3, 5], "starts": {"HSE06": 2, "r²SCAN": 18}, "largest_force_ev_per_angstrom": 0.032, "relaxed_positions_of_atoms_that_moved_over_0.15_angstrom": {"N28": [7.29, 4.87, 6.24], "N34": [4.32, 5.98, 5.51], "N40": [7.11, 3.96, 5.14], "N48": [9.14, 2.83, 6.48], "N51": [7.72, 6.04, 3.97], "N56": [6.12, 6.9, 8.66], "Si85": [8.87, 4.44, 7.07], "Rh112": [5.62, 5.02, 7.37]}}, {"charge": "−1", "unpaired_electrons": 2, "carriers": "on or beside the defect", "lowest_of_the_charges_tried_at_fermi_levels": "above 2.07 eV and below 3.10 eV", "formation_energy_in_r2scan_ev": 5.45, "correction_included_in_hse06_ev": 0.08, "bonds_of_the_added_Rh": "N at 2.20, N at 2.20, N at 2.33, N at 2.40, Si at 2.73 Å", "new_bonds_between_anions": ["N28–N40 at 1.46 Å"], "atoms_with_most_spin": [{"atom": "Rh112", "spin": 1.62}], "other_minima": [{"uncorrected_energy_over_this_in_hse06_ev": 0.1, "unpaired_electrons": 0}], "unpaired_electrons_tried_in_either_method": [0, 2, 4], "starts": {"HSE06": 2, "r²SCAN": 34}, "largest_force_ev_per_angstrom": 0.047, "relaxed_positions_of_atoms_that_moved_over_0.15_angstrom": {"N28": [7.32, 4.91, 6.2], "N34": [4.32, 5.96, 5.45], "N40": [7.1, 3.97, 5.11], "N51": [7.75, 6.04, 3.93], "N55": [8.49, 5.02, 8.63], "Si85": [8.84, 4.47, 7.03], "Si109": [8.23, 6.35, 5.55], "Rh112": [5.49, 5.16, 7.39]}}, {"charge": "−2", "unpaired_electrons": 1, "carriers": "on or beside the defect", "lowest_of_the_charges_tried_at_fermi_levels": "above 3.10 eV and below 3.69 eV", "formation_energy_in_r2scan_ev": 7.82, "correction_included_in_hse06_ev": 0.62, "bonds_of_the_added_Rh": "N at 2.21, N at 2.28, N at 2.34, Si at 2.45 Å", "new_bonds_between_anions": ["N28–N40 at 1.46 Å"], "atoms_with_most_spin": [{"atom": "Rh112", "spin": 0.85}], "other_minima": [{"uncorrected_energy_over_this_in_hse06_ev": 1.02, "unpaired_electrons": 3}], "unpaired_electrons_tried_in_either_method": [1, 3], "starts": {"HSE06": 2, "r²SCAN": 33}, "largest_force_ev_per_angstrom": 0.04, "relaxed_positions_of_atoms_that_moved_over_0.15_angstrom": {"N28": [7.3, 4.92, 6.2], "N32": [3.3, 7.07, 8.55], "N34": [4.23, 5.96, 5.24], "N40": [7.08, 3.98, 5.11], "N51": [7.75, 6.05, 3.93], "N55": [8.5, 5.01, 8.62], "Si85": [8.82, 4.48, 7.02], "Si98": [3.78, 6.92, 6.78], "Si100": [3.59, 4.41, 5.66], "Si109": [8.22, 6.35, 5.55], "Rh112": [5.41, 5.27, 7.54]}}, {"charge": "−3", "unpaired_electrons": 0, "carriers": "on or beside the defect", "lowest_of_the_charges_tried_at_fermi_levels": "above 3.69 eV", "formation_energy_in_r2scan_ev": 10.91, "correction_included_in_hse06_ev": 1.54, "bonds_of_the_added_Rh": "N at 2.05, Si at 2.20, N at 2.26, N at 2.29, Si at 2.32 Å", "new_bonds_between_anions": ["N28–N40 at 1.46 Å"], "other_minima": [{"uncorrected_energy_over_this_in_hse06_ev": 0.25, "unpaired_electrons": 0}], "unpaired_electrons_tried_in_either_method": [0, 2, 4], "starts": {"HSE06": 2, "r²SCAN": 24}, "largest_force_ev_per_angstrom": 0.03, "relaxed_positions_of_atoms_that_moved_over_0.15_angstrom": {"N1": [2.95, 2.51, 8.62], "N28": [7.34, 4.91, 6.19], "N30": [4.54, 8.65, 6.89], "N32": [3.19, 7.27, 8.73], "N34": [4.44, 5.77, 5.16], "N40": [7.09, 3.97, 5.1], "N45": [7.66, 7.66, 6.57], "N51": [7.77, 6.04, 3.92], "N55": [8.48, 5.03, 8.62], "N57": [2.11, 7.39, 0.5], "Si74": [6.13, 8.02, 7.31], "Si85": [8.84, 4.48, 7.02], "Si98": [3.62, 7.13, 7.02], "Si100": [3.61, 4.38, 5.66], "Si109": [8.25, 6.34, 5.54], "Rh112": [5.4, 5.85, 6.97]}}]}